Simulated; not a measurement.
{"material": "amorphous La₉₅Sc₅ oxynitride with 19% N", "nominal_atomic_percent": {"La": 40.09, "N": 10.98, "O": 46.82, "Sc": 2.11}, "how_its_cells_were_made": "The learned potential PET-MAD-S 1.6 cooled 6 melts of about 100 atoms (starting temperature 3800 to 3900 K) at 83 to 750 K/ps, with its pressure corrected to DFT's, to 45% of their starting temperature, and then to 300 K in a few ps. VASP, in r²SCAN+rVV10 without spin, then relaxed each glass's atoms and volume at 0 K. Springs kept the hot anions from pairing. So fast a quench leaves more disorder than a real glass has, and the composition may really crystallise or unmix.", "cell": "Number 3 of 6. One cell's values scatter about the glass's.", "atoms_in_the_cell": {"La": 41, "N": 11, "O": 48, "Sc": 2}, "structure": {"method": "A learned potential's quench, last relaxed in r²SCAN+rVV10 by our DFT code.", "cubic_cell_side_angstrom": 12.313, "positions_angstrom": {"La": [[3.62, 6.24, 0.48], [10.27, 8.79, 10.13], [4.59, 8.57, 6.55], [9.79, 10.89, 0.73], [8.59, 8.59, 6.65], [11.28, 8.18, 3.99], [4.01, 4.29, 3.56], [1.01, 2.97, 0.8], [6.77, 2.48, 9.32], [10.35, 11.61, 5.35], [0.48, 9.51, 7.38], [6.2, 10.65, 3.62], [2.77, 8.15, 9.7], [10.1, 2.16, 11.25], [6.9, 3.89, 1.0], [7.24, 7.56, 0.45], [10.01, 12.11, 8.92], [0.52, 11.84, 11.0], [3.75, 11.5, 9.06], [6.52, 6.73, 3.69], [0.68, 4.49, 4.19], [3.88, 1.12, 1.65], [2.77, 11.61, 5.32], [2.57, 7.74, 3.7], [6.86, 11.89, 7.1], [0.65, 8.3, 0.69], [4.18, 9.97, 0.25], [0.48, 11.5, 2.58], [6.08, 5.34, 6.99], [9.72, 3.07, 7.48], [11.29, 6.32, 7.0], [4.18, 2.27, 6.71], [6.87, 0.43, 12.12], [2.52, 5.5, 7.18], [3.42, 2.92, 10.32], [0.46, 5.34, 10.27], [6.72, 9.48, 9.99], [10.23, 5.5, 0.95], [10.07, 1.72, 2.54], [0.66, 2.14, 7.52], [9.31, 4.66, 4.48]], "N": [[5.26, 8.11, 11.58], [2.24, 3.56, 5.81], [8.5, 9.31, 11.7], [11.75, 10.46, 9.2], [5.38, 5.55, 1.95], [8.57, 1.95, 0.82], [10.42, 11.62, 3.06], [0.63, 6.76, 5.06], [4.88, 3.8, 8.28], [0.9, 7.14, 8.35], [2.54, 10.29, 10.8]], "O": [[10.41, 12.06, 11.29], [8.54, 2.35, 4.28], [10.95, 1.02, 6.84], [8.14, 0.8, 10.3], [6.76, 8.65, 2.57], [8.09, 1.38, 7.58], [5.62, 0.5, 5.13], [11.11, 7.39, 1.81], [5.71, 3.63, 5.26], [0.8, 9.16, 2.93], [4.22, 6.38, 5.06], [1.76, 3.85, 8.85], [8.24, 5.44, 2.5], [0.56, 11.32, 5.11], [2.77, 10.02, 7.28], [2.47, 0.71, 7.53], [8.25, 4.61, 6.64], [5.26, 0.85, 8.37], [11.83, 1.46, 9.59], [5.5, 10.14, 8.04], [11.97, 1.12, 1.1], [12.03, 10.37, 0.44], [11.25, 4.2, 5.9], [5.61, 11.65, 1.62], [5.61, 2.51, 2.61], [6.65, 7.57, 5.99], [2.45, 1.37, 11.92], [8.52, 10.27, 8.44], [7.94, 10.6, 5.37], [2.52, 2.77, 2.55], [5.65, 2.42, 11.6], [11.52, 4.0, 11.96], [1.74, 7.03, 11.36], [2.47, 4.34, 11.71], [8.25, 5.52, 11.81], [11.07, 3.97, 2.77], [2.97, 8.28, 1.41], [10.8, 6.65, 11.07], [2.73, 12.03, 3.02], [9.6, 6.91, 5.14], [4.22, 9.77, 4.54], [10.78, 9.35, 6.12], [8.78, 3.61, 9.69], [4.21, 6.95, 8.11], [9.13, 7.21, 8.72], [5.5, 11.17, 10.87], [10.94, 4.86, 8.78], [2.26, 5.71, 2.56]], "Sc": [[9.38, 5.58, 9.96], [6.58, 2.11, 4.32]]}}, "density": {"method": "The volume that VASP's r²SCAN+rVV10 gave after the learned potential's quench.", "known_error": "It was 4% from the measured density (root mean square) in 45 oxide glasses and dense films.", "g_per_cm3": 5.97}, "thermal_conductivity": {"method": "Calculated by the harmonic theory of Allen and Feldman, in r²SCAN+rVV10 without spin, by our plane-wave PAW DFT code. That relaxed the cell's atoms again at its volume, to 0.003 eV/Å, and found its force constants by perturbation theory, at 500 eV and Γ. They were interpolated to 4×4×4 wavevectors, with the long-ranged forces of the Born charges. A mode's diffusivity sums its couplings to the others by the heat flux, and we gave that sum's delta function a Gaussian's standard deviation of 0.76 meV, which is four spacings of the lower half of the modes. The modes have Bose–Einstein statistics, and the structure is frozen at every temperature. Anharmonicity, the long free paths of sound waves, any electrons' heat and a film's interfaces are left out.", "known_error": "It usually reads low, and it failed its check on films. For about 55 bulk oxide glasses at room temperature, it gave a median 0.8 of the measured value, and 0.65 to 1.1 for eight in ten. About a quarter of those were measured as diffusivities, which we multiplied by our own heat capacities. For 19 oxide and nitride films the median was 0.8 too, but that range was 0.5 to 1.6, and it predicted the changes between one laboratory's films no better than assuming none. In–Zn and In–Ga–Zn oxides read 0.45 to 0.75, and no oxide of Hf or Zr could be checked. Other temperatures are nearly unchecked, and the cold values can be much lower still, as Si₃N₄'s was at 100 K.", "at_300_k_w_per_m_k": 0.674, "along_x_y_and_z_at_300_k_w_per_m_k": [0.681, 0.662, 0.68], "by_temperature_w_per_m_k": {"100 K": 0.415, "150 K": 0.529, "200 K": 0.6, "250 K": 0.645, "300 K": 0.674, "400 K": 0.707, "500 K": 0.725, "600 K": 0.735}}, "dielectric_response": {"method": "Perturbation theory in r²SCAN+rVV10 by our DFT code, on a shifted 2×2×2 mesh, with the ions' part from the harmonic modes at Γ. One soft mode can dominate that part in a cell.", "known_error": "These weren't themselves checked against measurements. In 356 oxide cells both constants were a median 2% above those of a method in VASP, whose static constant erred by about 25% against measured oxides. That one was 1.6 to 1.8 times too high for five of nine films with much La or Zr, and only 0.4 to 0.6 of the four highest measured constants, those of Nb₂O₅, SrTa₂O₆, LaLuO₃ and a bismuth borate.", "electronic_dielectric_constant": 4.88, "static_dielectric_constant": 29.5, "mean_born_charges_e": {"La": 3.95, "N": -3.45, "O": -2.73, "Sc": 3.46}}, "notes_on_the_results": {"remarks": ["2 of the 6 melts showed Bragg peaks at first, and ended amorphous only when cooled again, faster."]}, "run_times": ["r²SCAN+rVV10 relaxation, perturbation theory with a field and Allen–Feldman sums in our DFT code (102 atoms): 861 s on 16 vCPUs (AMD EPYC)."]}